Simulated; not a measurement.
{"formula": "Mg3IrCu", "space_group": "Cmcm", "property": "electric field gradients and quadrupole couplings", "method": {"name": "r²SCAN", "program": "dft", "known_error": "These runs use's own PAW data, which differ from the ground state's."}, "notes": ["The gradients are for atoms at rest. Vzz is the tensor's principal value of largest size. A coupling is the size of eQVzz/h, for the isotope's tabulated quadrupole moment Q (Stone, IAEA, INDC(NDS)-0833, 2021). A site's number counts its element's sites in the structure's order.", "Spin–orbit coupling is left out, which can move the gradients at and beside Ir. In our tests it moved some heavy elements' by next to nothing, and Bi's in Bi₂Se₃ by over half."], "caution": "Some of these results are doubtful; see the notes after them.", "structure": {"cell": {"a": 4.461, "b": 16.319, "c": 4.457}, "sites": [["Mg", "4c", 0, 0.0653, 0.25], ["Mg", "4c", 0, 0.2492, 0.25], ["Mg", "4c", 0, 0.4309, 0.25], ["Ir", "4c", 0, 0.8453, 0.25], ["Cu", "4c", 0, 0.6613, 0.25]], "relaxed_in": "r²SCAN", "starting_structure": "a calculated one from the Alexandria database"}, "values": {"sites": {"Mg1": {"Vzz_1e21_V_per_m2": -1.37, "asymmetry": 0.23, "isotope": "25Mg", "quadrupole_coupling_size_MHz": 6.61, "highest_NQR_line_MHz": 1.96}, "Mg2": {"Vzz_1e21_V_per_m2": 0.28, "asymmetry": 0.22, "isotope": "25Mg", "quadrupole_coupling_size_MHz": 1.33, "highest_NQR_line_MHz": 0.395}, "Mg3": {"Vzz_1e21_V_per_m2": -1.63, "asymmetry": 0.11, "isotope": "25Mg", "quadrupole_coupling_size_MHz": 7.83, "highest_NQR_line_MHz": 2.34}, "Ir": {"Vzz_1e21_V_per_m2": -6.13, "asymmetry": 0.07, "Vzz_axis": "along b", "isotope": "191Ir", "quadrupole_coupling_size_MHz": 121, "highest_NQR_line_MHz": 60.5}, "Cu": {"Vzz_1e21_V_per_m2": 0.61, "asymmetry": 0.27, "isotope": "63Cu", "quadrupole_coupling_size_MHz": 3.23, "highest_NQR_line_MHz": 1.63}}}, "ground_state": {"method": "r²SCAN", "program": "dft", "energy_above_hull_meV_per_atom": 66, "magnetic_order": "none"}, "notes_on_the_results": {"notes": ["At Ir, a coarser mesh of k-points changes the gradient by 6%.", "By Löwdin's projections in the DFT code, Ir's d orbitals hold 8.79 electrons, and dxy + dx²−y² − (dxz + dyz)/2 − dz² is −0.03, with z along the axis of Vzz. These counts move charge from anions to cations, so they compare only between sites with like neighbours, and to about 0.03 electron. A positive imbalance makes Vzz more positive, but uneven p orbitals, which aren't counted, often outweigh it.", "The gradient at Ir is less sure than the known error says.", "At Mg1, Mg2, Mg3 and Cu, a coarser mesh of k-points may change the gradient by up to a quarter, or by 0.04 × 10²¹ V/m² where it is small."]}, "run_times": {"this_property": ["r²SCAN single point with electric field gradients (10 atoms, 2,376 k-points): 3.2 min on 4 vCPUs (Intel Xeon).", "r²SCAN single point with electric field gradients on a coarser k-mesh as a check (10 atoms, 1,188 k-points): 73 s on 4 vCPUs (Intel Xeon).", "r²SCAN single point (10 atoms, 540 k-points): 53 s on 4 vCPUs (AMD EPYC).", "Together these used 21 vCPU-minutes."]}}